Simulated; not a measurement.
{"title": "Selective deposition: a molecule's loss from a full layer of SiMe₃(NMe₂) [(dimethylamino)trimethylsilane] on amorphous SiO₂ with 4.1 OH per nm², by H₂ [hydrogen]", "notation": "A star marks what is bound to the surface. Where an atom or a bond is called the face's, it may be the layer's.", "scope": "Only a few sorts of loss were searched, and “the by-product” is whatever leaves the layer. No other isomer of what leaves was searched.", "series": [{"series": "Selective deposition: a molecule's loss from a layer of SiMe₃(NMe₂) [(dimethylamino)trimethylsilane] on each surface, by H₂ [hydrogen]", "what_changes": "the surface"}, {"series": "Selective deposition: a molecule's loss from a layer of each inhibitor on amorphous SiO₂ with 4.1 OH per nm², by H₂ [hydrogen]", "what_changes": "the inhibitor"}, {"series": "Selective deposition: a molecule's loss from a layer of SiMe₃(NMe₂) [(dimethylamino)trimethylsilane] on amorphous SiO₂ with 4.1 OH per nm², by each co-reactant", "what_changes": "the co-reactant"}], "method": {"slab": "The slab was cut from a glass that the learned potential PET-MAD-S 1.6 quenched from the melt, and that r²SCAN+rVV10 relaxed to zero stress. Its lower part is held, and the cut bonds there are capped with H or OH. That potential chose which silanols to condense, and annealed the top, and r²SCAN+rVV10 then chose among several forms. It carries a layer of SiC₃H₉ from SiMe₃(NMe₂), held by Si–O bonds, in place of some of the face's H (SiMe₃(NMe₂) + H* → SiC₃H₉* + C₂H₇N), with 4 in the cell, or 2.8 per nm². Learned potentials proposed that packing, and it's full by our own criterion. For each sort of loss up to three molecules were tried, from the half that the potential finds better held (or the nearest pairs, for a disulfide), and the easiest is given. A weaker one may go sooner, and the last ones later. For this record DFT relaxed all but the 34 held atoms of the slab's 149 (Si₃₃C₁₂H₄₄O₆₀), in a periodic cell of 12.05 by 12.04 Å at 91° (1.45 nm²) that is 30 Å high.", "dft": "Plane-wave PAW DFT in our DFT code, with a cutoff of 540 eV (around which the plane waves fade out), the Γ point alone, Gaussian smearing of 0.01 eV and a dipole correction. Each gas is one molecule in a box, at the same cutoff. Structures were converged on r²SCAN+rVV10's own forces, to 0.03 eV/Å unless a doubt says otherwise, by our optimiser, in which a learned potential only chooses the next point. Each energy is then a single point with a search for lower electronic states, magnetic ones included. The values in HSE06-D3(BJ), optB88-vdW, rev-vdW-DF2 and ωB97M-V are such single points on r²SCAN+rVV10's structures, and not those methods' own minima or saddles. VASP 6.6.1 repeated r²SCAN+rVV10's single points, with its own PAW datasets and a cutoff of 600 eV.", "search_for_poses": "The bound state is the lowest unreacted one that the searches for reactions met, so only places near the reacting sites were tried.", "search_for_reactions": "The sorts of reaction were chosen by rule, from the molecule's groups and the face's sites. Each was searched with the potential PET-MAD (PET-MAD-S 1.6, learned from r²SCAN without spin), with D3(BJ) added, from many docked starts at a few sites of each kind, by climbing from half-made bonds and by driving them. DFT followed the likeliest paths of the likeliest sorts, going by their tops and by how firmly their products are held. A product is its own path's, and a lower one may lie at another site. A saddle has a negative curvature in DFT, and was followed down on both sides. No barrier was searched for between the gas, the bound state and a path's own start. A lower path, or another reaction altogether, may exist.", "warnings": "The optimiser's points go through the program's interface for dynamics, which can warn of a trajectory's energy whenever the search jumps to an unrelated structure. A real change of electronic state at a given structure shows against its single point, and is then listed as a doubt.", "states": "All of these are r²SCAN+rVV10's, unless a key names another method. An atom's number is its place in the cell, and a bonded neighbour is any atom within about 1.3 times the sum of the covalent radii, which at a saddle can be a mere contact. Energies count from the surface before the step, with any arriving gas far away. An imaginary wavenumber is from DFT's curvature along a direction that the optimiser's model gave, so its size is a lower limit. A slab's gap and edges are those of the whole thin slab at its k-points, surface states and underside included, so they aren't the material's own. Where a molecule has no bound empty level, its LUMO is a state of its box. The dipole is the whole cell's, and is positive where its positive end is on top. Lists of vibrations hold the other atoms still, and so can give a smaller imaginary one. Positions are those of the molecule and the atoms that hold it, with the vacuum along +z."}, "known_errors": ["This method's transition states missed our check against measurements: r²SCAN+rVV10 put 18 of 19, mostly of small molecules on silicon and metals, lower against the gas than experiments do, and was off by 0.38 eV on average (76% of their mean size, or 3.7 decades in a rate at 250 °C), and rev-vdW-DF2 by 0.30 eV (59%). A second check judged r²SCAN+rVV10's mean errors by pass marks that we fixed beforehand. Its measurements are mostly of small molecules, and its desorptions mostly of weakly bound ones, near 200 K. The 55 free-energy barriers to desorption from metals were 22% off, mostly too high, which passes, but is no better than guessing one value for all (rev-vdW-DF2 was 30% off, mostly too low, and misses). Without Au and Ag r²SCAN+rVV10's error is 32%, which would miss. The 31 on bare oxides and graphite were 18% off, which passes (rev-vdW-DF2 was 29% off, and misses). The 20 prefactors of desorption were 1.5 decades off, mostly too high, which only just passes, but is no better than guessing one value for all. The 16 free-energy barriers to a first reaction on metals were 26% off, mostly too low, which misses (rev-vdW-DF2 was 26% off, mostly too low, and misses). The 14 free-energy barriers to a layer's decomposition on metals were 51% off, mostly too high, which misses, and is no better than guessing one value for all (rev-vdW-DF2 was 50% off, and misses). The worst was four times too high, in a perfect layer that left its fragments no free site, and 3 more layers gave no value. The 10 chances that a precursor reacts at a collision were 4.2 decades off, too high in 8, which misses, and is no better than guessing one value for all (rev-vdW-DF2 was 4.0 decades off, too high in 8, and misses). About half of those references are our estimates from the dose that saturates a face, whereas the calculation is for its best site. The 12 chances that H₂ or CH₄ reacts at a collision with a metal were 1.6 decades off, too high in 12, which passes (rev-vdW-DF2 was 1.0 decades off, too high in 10, and passes). The 43 full layers' densities were 27% off, which misses. On metals the outcome was right for 42 of 43 molecules that react on heating, and 18 of 27 that leave whole, which misses. Another 5 of its slowest cases hadn't ended. No rate was checked for a precursor of Mo, Ru or Hf, on a native oxide, or for any precursor on a layer.", "Outside the rates, energies are electronic ones, extrapolated to no smearing, with no zero-point, thermal or entropy terms and no spin–orbit coupling. They hold for this slab and coverage, and the slab's size wasn't varied for this case.", "The layer is one small, perfect patch, and its neighbours' rearranging adds noise to every energy. A molecule beside a gap, a step or an earlier loss may go much sooner. One that has made further bonds to the face or to its neighbours, which this layer leaves out, may go much later.", "These are calculated steps on ideal slabs, and no forecast of whether or where a film grows, even where the methods agree. A rule that we built on such steps called 22 of 50 published cases of selective deposition rightly (44%), where always saying “no selectivity” gets 25.", "The SiO₂ slab isn't in its lowest form. The values here count from the slab as it was prepared, unless they say otherwise."], "doubts": ["This is one patch of 1.5 nm² of one glass, whose sites differ from each other and from other patches'. It has strained small rings, and hollows about 5 Å deep.", "Some of these results are doubtful; see the notes after them."], "binding": {"value": {"quantity": "adsorption energy, which is negative where it binds. With its sign turned it's the barrier to desorption, if none lies in the way of adsorption", "eV": {"r²SCAN+rVV10": -0.03, "HSE06-D3(BJ)": -0.05, "optB88-vdW": -0.05, "rev-vdW-DF2": -0.03, "ωB97M-V": -0.04, "r²SCAN+rVV10 in VASP": -0.03}, "agreement": "The slab's 5 methods with dispersion agree on the sign, and span 0.02 eV."}, "held_by": "no bond or hydrogen bond, going by distances", "shortest_distances_Å": {"its H to the face's H": 2.66}, "states": {"the surface alone": {"bonded_neighbours_Å": {"H109": "C107 1.09", "H127": "C125 1.09"}, "bader_charges_e": {"H109": 0.01, "H127": -0.01}, "gap_eV": {"r²SCAN+rVV10": 5.71, "HSE06-D3(BJ)": 6.6}, "band_edges_from_the_vacuum_eV": {"r²SCAN+rVV10": {"highest_filled": -6.93, "lowest_empty": -1.22}, "HSE06-D3(BJ)": {"highest_filled": -7.57, "lowest_empty": -0.97}}, "dipole_e_Å": 0.06}, "the free molecule": {"bonded_neighbours_Å": {"H150": "H151 0.74", "H151": "H150 0.74"}, "bader_charges_e": {"H150": 0.0, "H151": 0.0}, "homo_lumo_gap_eV": {"r²SCAN+rVV10": 10.91, "HSE06-D3(BJ)": 11.49}}, "the bound molecule": {"bonded_neighbours_Å": {"H109": "C107 1.09", "H127": "C125 1.09", "H150": "H151 0.74", "H151": "H150 0.74"}, "bader_charges_e": {"H109": 0.0, "H127": -0.01, "H150": 0.0, "H151": 0.0, "sum over the atoms from the gas": 0.0}, "gap_eV": {"r²SCAN+rVV10": 5.7, "HSE06-D3(BJ)": 6.59}, "dipole_e_Å": 0.06}}, "vibrations": {"method": "r²SCAN+rVV10, harmonic, with imaginary wavenumbers written as negative", "moving_atoms": "H2", "zero_point_energy_less_the_reactants_eV": 0.02, "wavenumbers_per_cm": [4412, 108, 85, 75, 50, -95]}, "positions_Å": "C107 12.13 1.25 18.55; H109 11.17 0.94 18.96; C125 9.28 -2.60 16.82; H127 9.67 -2.59 17.84; H150 10.36 -1.93 20.57; H151 10.30 -1.35 20.11"}, "reactions": [{"sort": "the group's removal with the co-reactant", "equation": "C₃H₉Si* + H₂ → C₃H₁₀Si + H*", "reacting_bonds": {"where_the_path's_search_began": "with its hydrogen going to an O atom bonded to two Si, for the first molecule that was tried", "bonds_to_form": ["Si98–H150", "H151–O91"], "bonds_to_break": ["H150–H151", "Si98–O91"]}, "outcome": "One saddle was found on the path.", "values": [{"quantity": "barrier, from the bound molecule to the highest saddle", "eV": {"r²SCAN+rVV10": 2.48, "HSE06-D3(BJ)": 2.49, "optB88-vdW": 2.49, "rev-vdW-DF2": 2.41, "ωB97M-V": 2.63, "r²SCAN+rVV10 in VASP": 2.49}, "agreement": "The slab's 5 methods with dispersion span 0.22 eV, or 9% of r²SCAN+rVV10's value."}, {"quantity": "energy of the highest saddle, from the reactants apart", "eV": {"r²SCAN+rVV10": 2.46, "HSE06-D3(BJ)": 2.45, "optB88-vdW": 2.44, "rev-vdW-DF2": 2.38, "ωB97M-V": 2.59, "r²SCAN+rVV10 in VASP": 2.46}, "agreement": "The slab's 5 methods with dispersion agree on the sign, and span 0.21 eV, or 9% of r²SCAN+rVV10's value."}, {"quantity": "reaction energy with all the products on the surface, from the reactants apart", "eV": {"HSE06-D3(BJ)": 0.74, "optB88-vdW": 0.81, "rev-vdW-DF2": 0.77, "r²SCAN+rVV10 in VASP": 0.82}}, {"quantity": "reaction energy with the by-product in the gas, from the reactants apart", "eV": {"HSE06-D3(BJ)": 1.21, "optB88-vdW": 1.4, "rev-vdW-DF2": 1.13, "ωB97M-V": 1.29}}, {"quantity": "desorption energy of the by-product, which includes the surface's relaxation afterwards, with no barrier searched for", "eV": {"r²SCAN+rVV10": 0.39, "HSE06-D3(BJ)": 0.47, "optB88-vdW": 0.58, "rev-vdW-DF2": 0.36, "ωB97M-V": 0.46, "r²SCAN+rVV10 in VASP": 0.41}, "agreement": "The slab's 5 methods with dispersion agree on the sign, and span 0.22 eV, or 56% of r²SCAN+rVV10's value."}], "states": [{"state": "the path's start", "is": "a minimum", "energy_eV": -0.03, "lengths_Å": {"Si98–H150": 4.95, "H151–O91": 4.77, "H150–H151": 0.74, "Si98–O91": 1.66}, "bonded_neighbours_Å": {"O91": "Si71 1.60, Si98 1.66", "Si98": "O91 1.66, C99 1.86, C103 1.86, C107 1.86", "H150": "H151 0.74", "H151": "H150 0.74"}, "bader_charges_e": {"O91": -1.69, "Si98": 3.06, "H150": 0.0, "H151": 0.0, "sum over the atoms from the gas": 0.0}, "gap_eV": {"r²SCAN+rVV10": 5.7, "HSE06-D3(BJ)": 6.59}, "dipole_e_Å": 0.06}, {"state": "the saddle", "is": "a saddle", "energy_eV": 2.46, "lengths_Å": {"Si98–H150": 1.72, "H151–O91": 1.26, "H150–H151": 0.95, "Si98–O91": 2.1}, "angles_deg": {"H151–H150–Si98": 83, "O91–Si98–H150": 67, "H150–H151–O91": 149, "Si98–O91–H151": 61}, "imaginary_wavenumber_per_cm": 1001, "bonded_neighbours_Å": {"O91": "H151 1.26, Si71 1.60, Si98 2.10", "Si98": "H150 1.72, H151 1.86, C99 1.85, C103 1.87, C107 1.88, O91 2.10", "H150": "H151 0.95, Si98 1.72", "H151": "H150 0.95, O91 1.26, Si98 1.86"}, "bader_charges_e": {"O91": -1.55, "Si98": 2.95, "H150": -0.51, "H151": 0.42}, "gap_eV": {"r²SCAN+rVV10": 5.55, "HSE06-D3(BJ)": 6.4}, "dipole_e_Å": 0.12}, {"state": "the path's end", "is": "a minimum", "lengths_Å": {"Si98–H150": 1.5, "H151–O91": 0.96, "H150–H151": 2.54, "Si98–O91": 3.51}, "bonded_neighbours_Å": {"O91": "H151 0.96, Si71 1.61", "Si98": "H150 1.50, C99 1.87, C103 1.87, C107 1.87", "H150": "Si98 1.50", "H151": "O91 0.96"}, "bader_charges_e": {"O91": -1.45, "Si98": 2.9, "H150": -0.72, "H151": 0.61}, "gap_eV": {"r²SCAN+rVV10": 5.67, "HSE06-D3(BJ)": 6.57}, "dipole_e_Å": 0.02}, {"state": "the surface after the step", "is": "a minimum", "lengths_Å": {"H151–O91": 0.96}, "bonded_neighbours_Å": {"O91": "H151 0.96, Si71 1.62", "H151": "O91 0.96"}, "bader_charges_e": {"O91": -1.45, "H151": 0.61}, "gap_eV": {"r²SCAN+rVV10": 5.68, "HSE06-D3(BJ)": 6.56}, "band_edges_from_the_vacuum_eV": {"r²SCAN+rVV10": {"highest_filled": -6.89, "lowest_empty": -1.2}, "HSE06-D3(BJ)": {"highest_filled": -7.53, "lowest_empty": -0.97}}, "dipole_e_Å": 0.08}, {"state": "the leaving gas", "is": "a molecule of SiC₃H₁₀", "lengths_Å": {"Si98–H150": 1.49}, "bonded_neighbours_Å": {"Si98": "H150 1.49, C107 1.87, C103 1.87, C99 1.87", "H150": "Si98 1.49"}, "bader_charges_e": {"Si98": 2.9, "H150": -0.72}, "homo_lumo_gap_eV": {"r²SCAN+rVV10": 7.37, "HSE06-D3(BJ)": 7.67}}], "vibrations_at_its_top": {"method": "r²SCAN+rVV10, harmonic, with imaginary wavenumbers written as negative", "moving_atoms": "C3H11OSi", "zero_point_energy_less_the_reactants_eV": 0.1, "wavenumbers_per_cm": [3138, 3120, 3110, 3104, 3101, 3091, 3028, 3023, 3010, 2124, 1701, 1460, 1451, 1444, 1442, 1438, 1432, 1277, 1266, 1259, 1127, 1072, 906, 864, 857, 800, 783, 755, 707, 673, 667, 618, 468, 368, 284, 273, 269, 230, 223, 211, 200, 154, 152, 134, 80, 63, 47, -988]}, "positions_Å": {"the surface after the step": "Si71 10.20 0.74 14.48; O91 11.09 0.73 15.82; H151 10.97 1.46 16.44"}}], "rates": {"about": "Rates are by transition-state theory, from each named method's energies on r²SCAN+rVV10's structures, with a value for each temperature. The spread is the range of the methods' logarithms. rev-vdW-DF2 and optB88-vdW are close kin, so their agreement shows little. Gases are ideal, with their translation, rigid rotation, symmetry number and spin. Calculated vibrations are r²SCAN+rVV10's harmonic ones, of the whole molecule and of the surface's light atoms that it engages. A small imaginary one counts as real, and any under 50 cm⁻¹ is raised to that. Every site is taken to cover 0.2 nm², to match the calculated one, to ignore its neighbours and to trap each molecule that strikes it while it's empty. Desorption follows from that by detailed balance. “At once” marks a constant over kT/h, about 10¹³ s⁻¹, where this theory fails and no spread is given. A reaction's rate is how fast an unreacted site is converted for good, if that were its only reaction. A layer's group that leaves as a molecule counts as lost only once it's in the gas. The rate includes the wait for a molecule, so it can't exceed the collisions, and methods that all reach that limit may still differ on the barrier. Tunnelling, other conformers and a weakly bound molecule's free gliding are left out, so the spread isn't the whole error. These are single steps on an ideal face, and not rates of growth.", "celsius": [150, 250, 350, 450], "gas_pressure_Pa": 10, "log10_collisions_with_a_site_per_second": [5.3, 5.2, 5.2, 5.1], "the_whole_molecule": {"vibrations": "calculated", "entropy_of_adsorption_J_per_mol_K_at_250_C_and_1_bar": -42, "desorption": {"log10_prefactor_per_second_at_250_C": 11.2, "log10_rate_constant_per_second": {"r²SCAN+rVV10": [11.9, 11.8, 11.7, 11.6], "rev-vdW-DF2": [11.9, 11.8, 11.7, 11.6], "optB88-vdW": [11.7, 11.6, 11.5, 11.4], "HSE06-D3(BJ)": [11.7, 11.6, 11.5, 11.5], "ωB97M-V": [11.7, 11.7, 11.6, 11.5], "spread": [0.2, 0.2, 0.2, 0.2]}}, "log10_share_of_sites_taken_if_it_did_not_react": {"r²SCAN+rVV10": [-6.7, -6.6, -6.5, -6.5], "rev-vdW-DF2": [-6.6, -6.6, -6.5, -6.4], "optB88-vdW": [-6.4, -6.4, -6.3, -6.3], "HSE06-D3(BJ)": [-6.4, -6.4, -6.4, -6.3], "ωB97M-V": [-6.5, -6.4, -6.4, -6.3], "spread": [0.3, 0.2, 0.2, 0.2]}}, "reactions": [{"equation": "C₃H₉Si* + H₂ → C₃H₁₀Si + H*", "vibrations": "calculated", "over_its_transition_state_from_the_bound_molecule": {"log10_prefactor_per_second_at_250_C": 9.1, "arrhenius_activation_energy_eV_at_250_C": {"r²SCAN+rVV10": 2.45, "rev-vdW-DF2": 2.38, "optB88-vdW": 2.45, "HSE06-D3(BJ)": 2.46, "ωB97M-V": 2.6}, "log10_rate_constant_per_second": {"r²SCAN+rVV10": [-20.1, -10.8, -8.0], "rev-vdW-DF2": [-19.3, -13.8, -10.2, -7.5], "optB88-vdW": [-20.2, -14.6, -10.8, -8.1], "HSE06-D3(BJ)": [-20.3, -14.6, -10.9, -8.1], "ωB97M-V": [-21.9, -16.0, -12.0, -9.1]}}, "log10_reverse_rate_constant_per_second": {"r²SCAN+rVV10": [-6.4, -2.9, -0.6, 1.1], "rev-vdW-DF2": [-6.2, -2.8, -0.5, 1.2], "optB88-vdW": [-6.4, -3.0, -0.6, 1.1], "HSE06-D3(BJ)": [-7.4, -3.8, -1.3, 0.5], "ωB97M-V": [-8.0, -4.2, -1.7, 0.1], "spread": [1.8, 1.4, 1.2, 1.1]}, "desorption_of_its_by_product": {"log10_rate_constant_per_second": {"r²SCAN+rVV10": [12.7, "at once", "at once", "at once"], "rev-vdW-DF2": ["at once", "at once", "at once", "at once"], "optB88-vdW": [10.5, 11.6, 12.3, 12.8], "HSE06-D3(BJ)": [11.9, 12.7, "at once", "at once"], "ωB97M-V": [12.0, 12.8, "at once", "at once"]}}, "log10_chance_that_a_colliding_molecule_reacts_before_it_leaves": {"r²SCAN+rVV10": [-32.1, -26.4, -22.5, -19.6], "rev-vdW-DF2": [-31.2, -25.6, -21.8, -19.1], "optB88-vdW": [-31.9, -26.2, -22.3, -19.5], "HSE06-D3(BJ)": [-32.0, -26.3, -22.4, -19.6], "ωB97M-V": [-33.7, -27.6, -23.5, -20.6], "spread": [2.5, 2.0, 1.7, 1.5]}, "log10_rate_per_site_per_second": {"rev-vdW-DF2": [-25.9, -20.4, -16.7, -14.0], "optB88-vdW": [-26.6, -21.0, -17.1, -14.4], "HSE06-D3(BJ)": [-26.7, -17.2, -14.4], "ωB97M-V": [-28.4, -22.4, -18.4, -15.4]}}]}, "notes_on_the_results": {"doubts": ["The layer is crowded, in that its weakest molecule gains 0.4 eV less than a lone one in r²SCAN+rVV10. Any one molecule's loss can relieve that, so a fast loss may only thin the layer."]}, "run_times": ["r²SCAN+rVV10 relaxation in our DFT code, with the learned potential PET-MAD choosing the steps, 5 runs (137 to 151 atoms): 51 to 103 s each on 16 vCPUs (AMD EPYC, Intel Xeon).", "r²SCAN+rVV10 single point in our DFT code, with a search for lower electronic states, 8 runs (137 to 151 atoms): 57 to 99 s each on 16 vCPUs (AMD EPYC, Intel Xeon).", "r²SCAN+rVV10 relaxation of a molecule in our DFT code, with the learned potential PET-MAD choosing the steps, 2 runs (2 to 14 atoms): 13 to 36 s each on 8 vCPUs (AMD EPYC).", "r²SCAN+rVV10 single point of a molecule in our DFT code, with a search for lower electronic states, 2 runs (2 to 14 atoms): 18 to 48 s each on 8 vCPUs (AMD EPYC).", "search for the step's paths with the learned potential PET-MAD and D3(BJ) (151 atoms): 3,218 s on 32 vCPUs (Intel Xeon).", "r²SCAN+rVV10 search for saddles and their ends in our DFT code, with the learned potential PET-MAD choosing the steps (151 atoms): 1,195 s on 16 vCPUs (AMD EPYC).", "anneals by molecular dynamics, and relaxations with a learned potential, and not DFT (137 atoms): 49 s on one shared H100.", "rev-vdW-DF2 single point of a molecule in our DFT code, with a search for lower electronic states, 2 runs (2 to 14 atoms): 10 to 31 s each on 8 vCPUs (AMD EPYC).", "optB88-vdW single point of a molecule in our DFT code, with a search for lower electronic states, 2 runs (2 to 14 atoms): 10 to 36 s each on 8 vCPUs (AMD EPYC).", "HSE06-D3(BJ) single point of a molecule in our DFT code, with a search for lower electronic states, 2 runs (2 to 14 atoms): 9 to 39 s each on 8 vCPUs (AMD EPYC).", "ωB97M-V single point of a molecule in our DFT code, with a search for lower electronic states, 2 runs (2 to 14 atoms): 25 to 94 s each on 8 vCPUs (AMD EPYC).", "rev-vdW-DF2 single point in our DFT code, with a search for lower electronic states (149 atoms): 51 s on 16 vCPUs (AMD EPYC).", "optB88-vdW single point in our DFT code, with a search for lower electronic states (149 atoms): 56 s on 16 vCPUs (AMD EPYC).", "HSE06-D3(BJ) single point in our DFT code, with a search for lower electronic states (149 atoms): 14 s on one H200.", "ωB97M-V single point in our DFT code, with a search for lower electronic states (149 atoms): 33 s on one H200.", "rev-vdW-DF2 single points on 4 structures in our DFT code, with a search for lower electronic states (151 atoms): 175 s on 16 vCPUs (AMD EPYC).", "optB88-vdW single points on 4 structures in our DFT code, with a search for lower electronic states (151 atoms): 196 s on 16 vCPUs (AMD EPYC).", "HSE06-D3(BJ) single points on 4 structures in our DFT code, with a search for lower electronic states (151 atoms): 69 s on one H100.", "ωB97M-V single points on 4 structures in our DFT code, with a search for lower electronic states (151 atoms): 115 s on one H100.", "r²SCAN+rVV10 force constants by finite differences in our DFT code, 7 runs (137 to 151 atoms): 159 to 1,222 s each on 16 vCPUs (AMD EPYC).", "r²SCAN+rVV10 force constants by finite differences in our DFT code, 2 runs (2 to 14 atoms): 25 to 616 s each on 8 vCPUs (AMD EPYC)."]}